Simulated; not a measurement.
{"formula": "HfTiZn", "space_group": "I4mm", "property": "optical response and colour of a metal", "method": {"name": "r²SCAN", "program": "dft", "known_error": "In our tests on 21 metals, its reflectance near 633 nm missed the measured one by 4 percentage points in the median, but by 19 to 28 in copper, TiN and AuAl₂, and in an earlier test by 38 in VN."}, "notes": ["The spectrum is that of independent particles, without local fields or spin–orbit coupling. The free electrons' damping isn't calculated, but taken as 0.1 eV. The transitions between bands are smeared by 0.1 eV, and their lifetimes, which would smooth peaks and dips, are left out.", "A reflectance is a flat surface's at normal incidence, and the colour is that of its mirror reflection in daylight. They and ε are means over polarisations. The film is free-standing and has that mean ε, and the sunlight is AM1.5G. The sphere is far smaller than the wavelength, and a value for a range is a mean over photon energy. The dip is the lowest clear local minimum from 390 to 750 nm, and its place is only rough.", "The lowest plasmon is taken as the first energy at which ε₁ rises through zero with an ε₂ under 2, or under 5 if that zero is sharp. The strongest peak of energy loss can lie far higher. Over 8 eV ε₁ often grazes zero, so the plasmon can be many eV wide, and another zero could have counted. Its energy hasn't been tested against measurement."], "caution": "The crystal's structure or ground state is in some doubt; see the notes after the results.", "values": {"unscreened_plasma_energy_of_free_electrons_eV": 3.89, "least_unscreened_plasma_energy_over_polarisations_eV": 3.09, "polarisation_of_plasmon_and_onset": "across c", "lowest_plasmon_eV": 15.31, "interband_onset_eV": null, "reflectance_percent": {"450 nm": 54, "550 nm": 57, "633 nm": 56, "650 nm": 54}, "permittivity_at_633_nm": {"ε1": 7.9, "ε2": 29}, "dip_in_reflectance": {"wavelength_nm": 700, "reflectance_percent": 51}, "interband_ε2": {"0.5 eV": 23, "0.75 eV": 19, "1 eV": 26, "1.25 eV": 22, "1.5 eV": 28, "2 eV": 29, "3 eV": 14, "5 eV": 7.5}, "colour_CIELAB": {"L*": 80, "a*": -2, "b*": 3, "C*": 4}, "sunlight_absorbed_by_an_opaque_piece_percent": 45, "daylight_through_a_10_nm_film_percent": 17, "width_of_hyperbolic_range_eV": 0.0, "absorption_of_a_small_sphere_in_water_um2_per_um3": {"400 to 700 nm": 13, "700 to 1350 nm": 4.5}, "mean_interband_ε2_from_800_to_2500_nm": 23}, "structure": {"cell": {"a": 3.145, "c": 10.804}, "sites": [["Hf", "2a", 0, 0, 0], ["Ti", "2a", 0, 0, 0.3213], ["Zn", "2a", 0, 0, 0.6731]], "relaxed_in": "r²SCAN", "starting_structure": "a calculated one from the Open Quantum Materials Database"}, "ground_state": {"method": "r²SCAN", "program": "dft", "energy_above_hull_meV_per_atom": 15, "magnetic_order": "none"}, "notes_on_the_results": {"notes": ["The free electrons' plasma energy is 3.89 eV (4.2 across c and 3.1 along c). The plasmon is given for light polarised across c, where the crystal conducts best. That polarisation's ε₁ first rises through zero at 0.75 eV, but with an ε₂ of 22 that is too damped to count as a plasmon. The lowest zero that is sharp, or has little loss, is the plasmon at 15.31 eV.", "Up to 8 eV, the mean ε₂ of the transitions between bands has local peaks of 28 at 1.5 eV, 28 at 2.0 eV and 7.9 at 6.8 eV. For light polarised across c, the ε₂ of the transitions between bands is already over 1 at 0.3 eV, the lowest energy that is looked at, so no onset is given. A clear window, in which it stays under 1 just above the plasmon, is looked for only where the plasmon lies under 5 eV.", "At 633 nm, depending on the polarisation, it reflects 57% across c and 53% along c, a contrast of 4 points.", "The absorption of a small sphere of it in water has no strong, clear peak between 0.5 and 5 eV, but rises to 66 μm² per μm³ by 5 eV. The sphere's plasmon needs ε₁ near −3.5 and a small ε₂.", "From 5.09 eV to 6.34 eV, ε₁ is negative for one polarisation and positive for another, and that is the widest of several such stretches. But to count as hyperbolic it has to be larger in size than ε₂ in both, and no such range is 0.05 eV wide. Within that stretch it comes nearest at 5.57 eV, where ε is −3.0 + 6.8i across c and 2.5 + 5.7i along c.", "The remaining notes are on the crystal's structure and ground state.", "Another structure of this formula, one from OQMD in space group P4/nmm, lies 6 meV per atom below the crystal."]}, "run_times": {"this_property": ["r²SCAN single point with independent-particle optics (3 atoms, 1,125 k-points, 53 bands, k·p interpolation between the k-points): 34 s on 4 vCPUs (AMD EPYC)."]}}